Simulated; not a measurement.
{"formula": "Ba3LaTi4O12", "space_group": "P4/mmm", "property": "orbital make-up of the electronic states", "method": {"name": "r²SCAN+U (U = 1.4 eV on Ti), with Löwdin's projections of the states", "program": "our DFT code", "known_error": "In our tests on eleven compounds of Cr to Ni, VASP's U, which acts on other orbitals than our DFT code's, gave the d states 1 to 9 points more of the valence edge, in one made the lowest empty state another band's, and moved the d states' centre up by up to 0.4 eV and the anion's p down by up to 0.6 in the five where those were compared, while another choice of orbitals often changes a share by 10 to 60% of itself."}, "notes": ["Our DFT code projects the states on free atoms' orbitals, made orthogonal by Löwdin's method, and our own script averages over energy, so counts and shares are approximate.", "A shell's centre is the mean energy of the middle 80% of its filled states, over all its element's atoms, and its marks are the means around their 10% and 90% points. Its count includes its share of the bonds, so a formally empty shell has one too.", "What a shell has below the lowest energy that is counted, as in the 2s bands of N, O and F, is left out, so its count can be short.", "Energies are from the Fermi level, and states are counted down to −12 eV, or −17 for Ba 5p. A shell may have gaps between its marks, so its centre is a mean and needn't be a level. Weight in a distant band can pull a mark far out, and the centre too.", "The U lowers the filled states of the shell that it acts on and raises the empty ones, so these figures depend on its size.", "Densities of states are of both spins, and are converged to about 5%, except beside narrow peaks and in dips. Those at the Fermi level are averaged over about 0.1 eV, so beside a steep edge they take in its tail.", "The rest of the states lies in shells that aren't named, such as most elements' outer s, or in no orbital, as between the atoms. Most metals' empty p shells aren't projected on, so their neighbours' counts and shares take in part of that weight.", "The empty d shell of Ba is projected on for the shares, and not for the counts.", "The d shells of Ba and La are wide enough to take in part of the neighbours' states, so their weight in the filled states and at the Fermi level can be too high.", "The f shell of La is empty in the free atom, so its count is mixed in from other states, and its weight in the filled states and at the Fermi level depends much on the projection.", "These states are calculated without spin–orbit coupling, which would split Ba 5p.", "The remaining notes are on the crystal's structure and ground state.", "r²SCAN+U can choose the wrong magnetic order, or give one to a crystal that really has none."], "caution": "The crystal's structure or ground state is in some doubt; see the notes after the results.", "values": {"filled_shells": {"Ba 5p": {"electrons_per_atom": 5.9, "centre_eV": -13.02, "lower_mark_eV": -13.5, "upper_mark_eV": -10.9}, "La 5d": {"electrons_per_atom": 1.0, "centre_eV": -5.46, "lower_mark_eV": -6.7, "upper_mark_eV": -3.8}, "La 4f": {"electrons_per_atom": 0.2, "centre_eV": -4.39, "lower_mark_eV": -6.1, "upper_mark_eV": -2.7}, "Ti 3d": {"electrons_per_atom": 2.0, "centre_eV": -5.52, "lower_mark_eV": -6.8, "upper_mark_eV": -1.6}, "O 2p": {"electrons_per_atom": 5.0, "centre_eV": -4.93, "lower_mark_eV": -6.6, "upper_mark_eV": -3.5}}, "states_at_the_fermi_level_per_eV_per_atom": 0.15, "mean_states_per_eV_per_atom_in_ranges_from_the_fermi_level": {"−1.5 to 0 eV": 0.033, "−0.3 to 0 eV": 0.13, "0 to 0.3 eV": 0.24, "0 to 1.5 eV": 0.55}, "shares_at_the_fermi_level_percent": {"Ti 3d": 88, "O 2p": 7, "Ba 5d": 2, "La 4f": 1, "La 5d": 1, "the rest": 1}, "states_at_the_fermi_level_per_eV_per_atom_of_its_element": {"Ba 5d": 0.019, "La 5d": 0.032, "La 4f": 0.039, "Ti 3d": 0.66, "O 2p": 0.017}}, "structure": {"cell": {"a": 5.64, "c": 7.946}, "sites": [["Ba", "1a", 0, 0, 0], ["Ba", "1b", 0, 0, 0.5], ["Ba", "1c", 0.5, 0.5, 0], ["La", "1d", 0.5, 0.5, 0.5], ["Ti", "4i", 0, 0.5, 0.2516], ["O", "2e", 0, 0.5, 0.5], ["O", "2f", 0, 0.5, 0], ["O", "8r", 0.2555, 0.2555, 0.259]], "relaxed_in": "r²SCAN+U (U = 1.4 eV on Ti)", "starting_structure": "a guess, made by putting other elements into another crystal's structure, and relaxing or resizing it with learned potentials"}, "ground_state": {"method": "r²SCAN+U", "program": "our DFT code", "energy_above_hull_meV_per_atom": 2, "magnetic_order": "ferromagnetic"}, "notes_on_the_results": {"notes": ["Within 1.5 eV of the Fermi level the density of states, per eV and atom and averaged over about 0.1 eV, is highest (1.08) at the upper end of that range. Unaveraged, it is under 0.002, as in a gap or a very light band, from about −2.93 to −0.53 eV.", "The remaining notes are on the crystal's structure and ground state.", "The electrons with a U may settle in several states, and this is the lowest that a search found in this cell.", "The ground state's Fermi level lies about 0.5 eV above a gap of about 2.4 eV, with 1 electron between them for every 20 atoms.", "The crystal comes out as a metal with its U, which suits insulators: a U favours moments, and an order of charges or orbitals that would open a gap can be missed."]}, "run_times": {"this_property": ["Our DFT code, r²SCAN+U single point with density of states, 2 runs (20 atoms, 245 k-points, 1,296-point k-mesh for the density of states, spin-polarised): 69 to 79 s each on 16 vCPUs (AMD EPYC).", "Of these, the runs added for the analysis of the shells (methods run: r²SCAN+U) used 21 vCPU-minutes.", "Of these, the runs added for the analysis of the Fermi level (methods run: r²SCAN+U) used 18 vCPU-minutes.", "A calculation may also rest on runs that weren't added for it."]}}